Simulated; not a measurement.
{"material": "Pmmn Cu₃Ge(100) on Cmcm VB(111)", "family": "joints between two conductors", "design": {"substrate": "VB", "film": "Cu3Ge", "fit": 1}, "method": "One abrupt interface between two stoichiometric slabs in vacuum, at 0 K, with the film strained to the substrate. Each crystal was relaxed beforehand in r²SCAN+rVV10 in VASP. The learned potential PET-MAD ranked its faces and endings, and with D3 chose the arrangement, and but for a ferromagnet set the film's thinning and inner displacements and each slab's far face, which DFT holds as they are. r²SCAN+rVV10 in our DFT code (PAW, 480 eV, dipole correction) relaxed up to 6 Å on each side of the interface, and the same atoms of each slab alone, for up to three pairs of endings. The values are those of the pair with the highest work of separation less what its two cuts cost in the potential.", "check_against_measurements": {"summary": "The works were compared with published values for 30 pairs. The 6 pairs of solid elements, whose values rest on estimated surface energies, were 0.27 J/m² off (root mean square), but the 24 of a metal on a carbide, nitride or boride, mostly measured as liquid drops and then raised by 28% (the median by which the solid metals' calculated surface energies exceed their liquids' measured surface tensions), were 1.3 J/m² too high on average, and their differences hardly beat predicting none (1.15 against 1.26 J/m²). The work functions of 41 faces, nearly all of elements, were 0.31 eV off, and 0.11 eV too low on average. Works between other compounds, and the distance, are unchecked. About a fifth of the library was added after this comparison: most of its magnets, ordered alloys and semimetals, every crystal of over 24 atoms, and those with Pr, Nd or a noble gas.", "properties": {"work of separation": {"bar": "missed, with an error in a change of 1.18 J/m², against a bar of 0.45 and 1.44 for predicting no change", "least_change_taken_as_resolved": "1.45 J/m²"}, "contact potential": {"bar": "missed, with an error in a change of 0.41 eV, against a bar of 0.30 and 0.82 for predicting no change", "least_change_taken_as_resolved": "0.45 eV"}}}, "warnings": ["Nothing tests whether the two crystals would react, or whether this interface could be grown. Other faces, endings or oxygen contents can give very different values."], "caution": "Some of these results are doubtful; see the notes after them.", "substrate": {"formula": "VB", "space_group": "Cmcm", "lattice_lengths_A": [3.031, 7.999, 2.955], "face": "(111)", "cells_in_the_ending": 1, "outer_planes_before_relaxing": "VB, VB at 0.7 Å, VB at 2.1 Å, VB at 2.7 Å", "bare_work_function_eV": 4.72}, "film": {"formula": "Cu3Ge", "space_group": "Pmmn", "lattice_lengths_A": [4.158, 5.218, 4.519], "face": "(100)", "cells_in_the_ending": 1, "outer_planes_before_relaxing": "Cu₃Ge, Cu₃Ge at 2.1 Å", "bare_work_function_eV": 4.91}, "fit": "3 cells of Cu₃Ge(100) on 4 of VB(111), with [010] along [11-2], in 70.1 Å² and 168 atoms; the film is strained by +0.1% and −1.0% in the plane and +0.6% along its normal", "values": {"work_of_separation_J_per_m2": 3.18, "shortest_distance_across_A": 2.06, "contact_potential_eV": 0.19}, "standard_errors": {}, "definitions": {"work_of_separation_J_per_m2": "The energy to part the interface into two relaxed slabs, with the film still strained.", "shortest_distance_across_A": "The shortest distance between an atom of the substrate and one of the film.", "contact_potential_eV": "The film's work function less the substrate's, on the bare faces that join."}, "search": ["the learned potential PET-MAD, with D3's dispersion, relaxed 32 placings, and has a work of separation of 3.64 J/m² for this one", "VB ends, before relaxing and in one cell of its face, in VB, VB at 0.7 Å, VB at 2.1 Å, VB at 2.7 Å", "Cu₃Ge ends, before relaxing and in one cell of its face, in Cu₃Ge, Cu₃Ge at 2.1 Å"], "other_endings": [], "bonding": "shortest distance across 2.06 Å (Cu–B, the film's atom first); contacts within 1.17 times their covalent radii and 0.7 Å of both atoms' shortest: Cu–B 17.1 per nm² at 2.06–2.49 Å, Ge–B 2.9 per nm² at 2.27–2.31 Å, Cu–V 20.0 per nm² at 2.44–2.88 Å, Ge–V 8.6 per nm² at 2.48–2.86 Å", "structure": {"cell_A": [[3.148, 4.137, 0.0], [-10.636, 8.274, 0.0], [0.0, 0.0, 38.4]], "symbols": "B V V B B V V B B V V B B V V B B V V B B V V B B V V B B V V B B V V B B V V B B V V B B V V B B V V B B V V B B V V B B V V B B V V B B V V B B V V B B V V B B V V B B V V B B V V B B V V B Cu Cu Cu Ge Cu Cu Cu Ge Cu Cu Cu Ge Cu Cu Cu Ge Cu Cu Cu Ge Cu Cu Cu Ge Cu Cu Cu Ge Cu Cu Cu Ge Cu Cu Cu Ge Cu Cu Cu Ge Cu Cu Cu Ge Cu Cu Cu Ge Cu Cu Cu Ge Cu Cu Cu Ge Cu Cu Cu Ge Cu Cu Cu Ge Cu Cu Cu Ge Cu Cu Cu Ge", "substrate_atoms": 96, "positions_from_the_learned_potential_A": [[-5.04, 7.53, 7.58], [-2.96, 8.12, 7.79], [-3.99, 5.57, 8.16], [-1.87, 6.25, 8.17], [-2.89, 6.91, 9.57], [-5.01, 7.58, 9.76], [-1.81, 5.03, 10.14], [-3.93, 5.68, 10.33], [-4.96, 6.38, 11.62], [-2.84, 7.04, 11.79], [-3.88, 4.48, 12.2], [-1.76, 5.14, 12.37], [-2.79, 5.84, 13.65], [-4.91, 6.49, 13.82], [-2.8, 8.08, 14.24], [-3.83, 4.6, 14.4], [-4.86, 5.3, 15.69], [-2.75, 5.95, 15.86], [-4.86, 7.53, 16.28], [-2.75, 8.19, 16.44], [-2.72, 4.72, 17.7], [-4.84, 5.39, 17.88], [-2.66, 6.97, 18.25], [-4.78, 7.55, 18.48], [-9.27, 7.53, 7.58], [-7.2, 8.12, 7.79], [-5.07, 9.71, 8.16], [-6.1, 6.25, 8.17], [-7.12, 6.91, 9.57], [-9.24, 7.58, 9.76], [-6.04, 5.03, 10.14], [-5.01, 9.82, 10.33], [-6.04, 10.52, 11.62], [-7.08, 7.04, 11.79], [-4.96, 8.62, 12.2], [-5.99, 5.14, 12.37], [-7.03, 5.84, 13.65], [-5.99, 10.63, 13.83], [-7.03, 8.08, 14.24], [-4.91, 8.73, 14.41], [-5.94, 9.43, 15.7], [-6.98, 5.95, 15.88], [-9.1, 7.54, 16.29], [-6.97, 8.19, 16.46], [-3.78, 8.86, 17.74], [-5.89, 9.52, 17.93], [-6.93, 7.0, 18.27], [-9.06, 7.62, 18.48], [0.28, 3.39, 7.58], [2.35, 3.98, 7.79], [-9.3, 9.71, 8.16], [-7.18, 10.39, 8.17], [-8.2, 11.05, 9.57], [0.31, 3.45, 9.76], [-7.13, 9.16, 10.14], [-9.25, 9.82, 10.33], [0.36, 2.24, 11.62], [-8.16, 11.17, 11.79], [-9.2, 8.62, 12.2], [-7.08, 9.28, 12.37], [-8.11, 9.98, 13.65], [0.41, 2.35, 13.82], [2.52, 3.94, 14.24], [-9.15, 8.73, 14.41], [0.46, 1.16, 15.71], [-8.06, 10.09, 15.87], [0.45, 3.39, 16.26], [2.57, 4.06, 16.45], [-8.03, 8.88, 17.7], [0.48, 1.28, 17.95], [-8.0, 11.16, 18.27], [0.43, 3.44, 18.43], [-3.96, 3.39, 7.58], [-1.88, 3.98, 7.79], [0.25, 5.57, 8.16], [-0.78, 2.12, 8.17], [-1.8, 2.78, 9.57], [-3.93, 3.45, 9.76], [-0.73, 0.89, 10.14], [0.31, 5.68, 10.33], [-0.73, 6.38, 11.62], [-1.76, 2.9, 11.79], [0.36, 4.48, 12.2], [-0.68, 1.0, 12.37], [-1.71, 1.7, 13.65], [-0.68, 6.49, 13.82], [-1.71, 3.94, 14.23], [0.4, 4.59, 14.4], [-0.63, 5.29, 15.68], [-1.67, 1.81, 15.86], [-3.79, 3.4, 16.26], [-1.67, 4.06, 16.42], [1.51, 4.72, 17.71], [-0.6, 5.39, 17.88], [-1.67, 2.84, 18.18], [-3.75, 3.48, 18.46], [-4.08, 7.14, 30.69], [-3.11, 4.72, 30.68], [-1.51, 6.81, 30.68], [-5.64, 5.06, 30.82], [-3.26, 3.22, 28.6], [-4.29, 5.64, 28.62], [-2.69, 7.75, 28.62], [-1.75, 5.34, 28.65], [-4.1, 7.16, 26.56], [-3.1, 4.75, 26.55], [-1.54, 6.81, 26.55], [-5.64, 5.06, 26.53], [-3.26, 3.28, 24.45], [-4.25, 5.63, 24.45], [-2.66, 7.73, 24.48], [-1.73, 5.34, 24.4], [-4.11, 7.21, 22.5], [-3.15, 4.78, 22.23], [-1.57, 6.84, 22.37], [-5.65, 5.1, 22.31], [-0.13, 6.54, 20.3], [-4.12, 6.48, 20.23], [-4.76, 4.16, 20.28], [-2.18, 4.9, 19.94], [-7.62, 9.9, 30.69], [-6.65, 7.48, 30.68], [-5.05, 9.57, 30.68], [-9.18, 7.82, 30.82], [-6.8, 5.98, 28.6], [-7.84, 8.4, 28.62], [-6.23, 10.51, 28.62], [-5.29, 8.1, 28.65], [-7.64, 9.91, 26.56], [-6.65, 7.51, 26.55], [-5.08, 9.57, 26.55], [-9.18, 7.82, 26.53], [-6.82, 5.97, 24.48], [-7.82, 8.41, 24.49], [-6.25, 10.46, 24.47], [-5.27, 8.09, 24.53], [-7.58, 9.83, 22.36], [-6.64, 7.46, 22.5], [-5.03, 9.54, 22.36], [-9.13, 7.76, 22.45], [-3.76, 9.09, 19.83], [-7.92, 8.94, 19.75], [-5.77, 10.64, 20.25], [-5.86, 8.15, 20.38], [-0.53, 4.38, 30.69], [0.44, 1.96, 30.68], [2.04, 4.05, 30.68], [-2.09, 2.3, 30.82], [0.29, 0.46, 28.6], [-0.75, 2.89, 28.62], [0.86, 4.99, 28.62], [1.8, 2.58, 28.65], [-0.55, 4.4, 26.56], [0.44, 1.99, 26.55], [2.01, 4.05, 26.55], [-2.09, 2.3, 26.53], [0.26, 0.47, 24.49], [-0.73, 2.93, 24.48], [0.83, 4.99, 24.45], [1.81, 2.58, 24.5], [-0.52, 4.53, 22.2], [0.45, 1.97, 22.48], [2.02, 4.06, 22.44], [-2.07, 2.32, 22.41], [-10.21, 8.57, 20.44], [-0.63, 2.8, 20.38], [1.34, 4.82, 19.75], [1.72, 2.59, 20.55]], "relaxed_positions_A": [[-5.04, 7.53, 7.58], [-2.96, 8.12, 7.79], [-3.99, 5.57, 8.16], [-1.87, 6.25, 8.17], [-2.89, 6.91, 9.57], [-5.01, 7.58, 9.76], [-1.81, 5.03, 10.14], [-3.93, 5.68, 10.33], [-4.96, 6.38, 11.62], [-2.84, 7.04, 11.79], [-3.88, 4.48, 12.2], [-1.76, 5.14, 12.37], [-2.79, 5.84, 13.65], [-4.91, 6.49, 13.83], [-2.8, 8.08, 14.24], [-3.83, 4.6, 14.41], [-4.86, 5.29, 15.7], [-2.74, 5.95, 15.87], [-4.86, 7.53, 16.29], [-2.74, 8.19, 16.45], [-2.7, 4.72, 17.73], [-4.81, 5.38, 17.89], [-2.65, 6.97, 18.28], [-4.76, 7.55, 18.51], [-9.27, 7.53, 7.58], [-7.2, 8.12, 7.79], [-5.07, 9.71, 8.16], [-6.1, 6.25, 8.17], [-7.12, 6.91, 9.57], [-9.24, 7.58, 9.76], [-6.04, 5.03, 10.14], [-5.01, 9.82, 10.33], [-6.04, 10.52, 11.62], [-7.08, 7.04, 11.79], [-4.96, 8.62, 12.2], [-5.99, 5.14, 12.37], [-7.03, 5.84, 13.65], [-5.99, 10.63, 13.83], [-7.03, 8.08, 14.24], [-4.91, 8.73, 14.42], [-5.94, 9.43, 15.71], [-6.97, 5.95, 15.89], [-9.09, 7.53, 16.29], [-6.97, 8.18, 16.46], [-3.77, 8.86, 17.77], [-5.89, 9.52, 17.92], [-6.92, 6.98, 18.3], [-9.05, 7.63, 18.5], [0.28, 3.39, 7.58], [2.35, 3.98, 7.79], [-9.3, 9.71, 8.16], [-7.18, 10.39, 8.17], [-8.2, 11.05, 9.57], [0.31, 3.45, 9.76], [-7.13, 9.16, 10.14], [-9.25, 9.82, 10.33], [0.36, 2.24, 11.62], [-8.16, 11.17, 11.79], [-9.2, 8.62, 12.2], [-7.08, 9.28, 12.37], [-8.11, 9.98, 13.65], [0.41, 2.35, 13.83], [2.53, 3.94, 14.23], [-9.14, 8.73, 14.41], [0.46, 1.15, 15.7], [-8.06, 10.08, 15.88], [0.46, 3.39, 16.27], [2.58, 4.06, 16.45], [-8.02, 8.88, 17.72], [0.5, 1.27, 17.92], [-7.99, 11.14, 18.28], [0.46, 3.43, 18.47], [-3.96, 3.39, 7.58], [-1.88, 3.98, 7.79], [0.25, 5.57, 8.16], [-0.78, 2.12, 8.17], [-1.8, 2.78, 9.57], [-3.93, 3.45, 9.76], [-0.73, 0.89, 10.14], [0.31, 5.68, 10.33], [-0.73, 6.38, 11.62], [-1.76, 2.9, 11.79], [0.36, 4.48, 12.2], [-0.68, 1.0, 12.37], [-1.71, 1.7, 13.65], [-0.68, 6.49, 13.83], [-1.71, 3.94, 14.22], [0.41, 4.59, 14.4], [-0.63, 5.29, 15.69], [-1.66, 1.8, 15.86], [-3.78, 3.39, 16.26], [-1.66, 4.05, 16.42], [1.52, 4.72, 17.73], [-0.59, 5.39, 17.88], [-1.65, 2.84, 18.21], [-3.73, 3.48, 18.47], [-4.08, 7.15, 30.78], [-3.1, 4.72, 30.76], [-1.5, 6.82, 30.77], [-5.63, 5.07, 30.91], [-3.26, 3.23, 28.69], [-4.29, 5.65, 28.7], [-2.68, 7.75, 28.7], [-1.74, 5.35, 28.73], [-4.09, 7.16, 26.64], [-3.1, 4.75, 26.63], [-1.53, 6.81, 26.63], [-5.63, 5.06, 26.61], [-3.27, 3.28, 24.51], [-4.27, 5.6, 24.54], [-2.66, 7.71, 24.54], [-1.75, 5.34, 24.5], [-4.14, 7.17, 22.59], [-3.16, 4.77, 22.27], [-1.59, 6.81, 22.39], [-5.67, 5.07, 22.38], [-0.12, 6.56, 20.31], [-4.04, 6.5, 20.29], [-4.74, 4.2, 20.31], [-2.16, 4.91, 19.97], [-7.62, 9.9, 30.78], [-6.65, 7.48, 30.76], [-5.05, 9.57, 30.77], [-9.18, 7.82, 30.91], [-6.8, 5.98, 28.69], [-7.83, 8.41, 28.7], [-6.23, 10.51, 28.7], [-5.29, 8.1, 28.73], [-7.64, 9.92, 26.64], [-6.65, 7.51, 26.63], [-5.08, 9.57, 26.63], [-9.18, 7.82, 26.61], [-6.82, 5.97, 24.54], [-7.83, 8.41, 24.56], [-6.24, 10.46, 24.54], [-5.28, 8.1, 24.6], [-7.56, 9.85, 22.42], [-6.66, 7.47, 22.56], [-5.02, 9.54, 22.39], [-9.14, 7.76, 22.5], [-3.76, 9.09, 19.87], [-7.91, 8.95, 19.77], [-5.78, 10.63, 20.26], [-5.85, 8.11, 20.41], [-0.53, 4.39, 30.78], [0.44, 1.97, 30.76], [2.04, 4.06, 30.77], [-2.09, 2.31, 30.91], [0.29, 0.47, 28.69], [-0.74, 2.89, 28.7], [0.86, 5.0, 28.7], [1.8, 2.59, 28.73], [-0.55, 4.4, 26.64], [0.45, 2.0, 26.63], [2.01, 4.05, 26.63], [-2.09, 2.31, 26.61], [0.27, 0.49, 24.54], [-0.73, 2.91, 24.55], [0.84, 4.98, 24.52], [1.81, 2.59, 24.57], [-0.56, 4.47, 22.36], [0.45, 2.01, 22.52], [2.01, 4.1, 22.48], [-2.1, 2.32, 22.46], [-10.18, 8.61, 20.48], [-0.62, 2.86, 20.42], [1.37, 4.84, 19.78], [1.76, 2.62, 20.59]], "largest_force_eV_per_A": 0.021}, "notes_on_the_results": {"warnings": ["The interface has rearranged, moving an atom of Cu in Cu₃Ge by 1.3 Å. The work includes that, and another search could end elsewhere."]}, "run_times": ["structure search with the learned potential PET-MAD and D3 (168 atoms): 258 s on 16 vCPUs (AMD EPYC).", "r²SCAN+rVV10 relaxation of a slab in our DFT code, 3 runs (72 to 168 atoms): 87 to 571 s each on 16 vCPUs (AMD EPYC).", "r²SCAN+rVV10 single point of a slab in our DFT code (168 atoms): 370 s on 60 vCPUs (AMD EPYC).", "r²SCAN+rVV10 single point of a slab in our DFT code, 2 runs (72 to 96 atoms): 82 to 108 s each on 16 vCPUs (AMD EPYC, Intel Xeon)."]}